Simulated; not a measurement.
{"formula": "KPb2IO6", "space_group": "P2_1/c", "property": "spin–orbit splittings at the band edges", "method": {"name": "r²SCAN with spin–orbit coupling", "program": "dft", "known_error": "In our tests on 11 semiconductors with no atom heavier than tellurium, r²SCAN's split-off energies were typically 5% under the measured ones (in Carrier and Wei, arXiv:cond-mat/0403409), while its gaps are usually too narrow, and its spin splittings have had only one test against measurement (Sakano et al., arXiv:1205.3005)."}, "notes": ["The bands, and so the gap, were made self-consistent with spin–orbit coupling, with no atom moved.", "The crystal has an inversion, which with time reversal keeps every level twofold, so no band's spins are split.", "Coordinates of k are in the reciprocal axes of the conventional cell.", "The remaining notes are on the crystal's structure and ground state.", "The gap in r²SCAN is typically 20 to 30% too narrow, by our tests.", "With spin–orbit coupling a gap in r²SCAN is usually too narrow, so it needn't be nearer the real one than the gap without."], "structure": {"cell": {"a": 5.617, "b": 6.734, "c": 10.213, "beta": 122.97}, "sites": [["K", "2a", 0, 0, 0], ["Pb", "4e", 0.2172, 0.0578, 0.7274], ["I", "2d", 0.5, 0, 0.5], ["O", "4e", 0.2093, 0.1483, 0.4986], ["O", "4e", 0.2453, 0.7146, 0.9135], ["O", "4e", 0.3732, 0.0908, 0.2969]], "relaxed_in": "r²SCAN", "starting_structure": "a calculated one from the Alexandria database"}, "values": {"r²SCAN_gap_without_the_coupling_eV": 3.41, "r²SCAN_gap_with_the_coupling_eV": 3.29, "valence_top_at": "near k = (0.44, 0.01, −0.74)", "conduction_bottom_at": "zone-boundary point k = (0.5, 0.5, −0.5)", "valence_spin_splitting_meV": 0, "valence_spin_splitting_coefficient_α_eV_Å": 0, "conduction_spin_splitting_meV": 0, "conduction_spin_splitting_coefficient_α_eV_Å": 0}, "ground_state": {"method": "r²SCAN", "program": "dft", "energy_above_hull_meV_per_atom": 0, "magnetic_order": "none"}, "notes_on_the_results": {"notes": ["Without the coupling, neither edge is a threefold level that lies clear of the other bands, so no split-off energy is given."]}, "run_times": {"this_property": ["r²SCAN+SOC single point with band energies (20 atoms, 36 k-points, with a search for the band edges over many further k-points): 20 s on 16 vCPUs (AMD EPYC)."]}}